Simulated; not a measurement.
{"reaction": "MnBr(CO)5 → Mn(CO)5 + Br", "what": "Loss of Br from bromopentacarbonylmanganese as a radical, in the gas", "ligands": {"CO": "carbonyl"}, "about": "Each species is calculated as one uncharged molecule in vacuum, in its lowest form found, whatever its form in a real solid, liquid or vapour. Molecules are chosen to fill series, and some have never been made.", "series": ["Loss of X from Mn(CO)5X as a radical, in the gas"], "method": {"program": "The DFT code, in Gaussian basis sets, with all electrons and scalar relativity (X2C).", "structures": "Shapes, conformers and spins were searched with the learned potential OrbMol-v2. The lowest few of each spin were then relaxed in PBE0-D3(BJ), which also gave the harmonic vibrations. That used x2c-TZVPPall on C and H, and the energies' basis on other atoms.", "energies": "Single points on those structures, each with a search for lower electronic states, in x2c-TZVPPall (quadruple zeta from K on) with added diffuse functions, and with no counterpoise correction. Open shells are unrestricted, and so is a singlet where that lowers it. Each species has the spin that is lowest in ωB97M-V, which is the main method. ωB97M(2) is a double hybrid. Its second-order term can fail badly for a partly filled d shell, above all in the first row.", "CCSD(T)": "On restricted Hartree–Fock orbitals, in x2c-TZVPPall, plus MP2's change on going to x2c-QZVPPall with added diffuse functions. Hf to Hg instead have cc-pwCVTZ-PP and cc-pwCVQZ-PP, with core potentials. The valence is correlated, with any shells just under it, and the rest is frozen. It isn't extrapolated to a complete basis.", "thermal_terms": "An ideal gas at 1 bar, of rigid rotors with PBE0-D3(BJ)'s unscaled harmonic vibrations. The entropy of modes under about 100 cm⁻¹ is damped by Grimme's formula. Only one conformer counts, so entropies and free energies of floppy molecules are rough. All the methods share these terms, and the spin–orbit shift.", "charges_and_bond_orders": "Intrinsic charges and spin populations come from the DFT code's own form of intrinsic atomic orbitals, and bond orders are Wiberg–Mayer indices in similar orbitals.", "spin_orbit_coupling": "Only degenerate radicals' first-order lowering is counted, from their PBE0 orbitals, or for a free atom from the DFT code's built-in PBE atom."}, "check_against_measurements": "On 30 measured transition metals' bond enthalpies (nearly all to F, Cl or methyl, and none of them to Zr or Hf), ωB97M-V is off by a mean of 18 kJ/mol (4.8%), and passes the marks that were set beforehand. Its changes between like molecules are 23% off, and 47 of the 49 clear ones have the right sign. The other methods' mean errors are PBE0-D3(BJ) 3.7%, r²SCAN-D4 6.2%, ωB97M(2) 5.3%, CCSD(T) 3.8% on 25. CCSD(T)'s leaves out 1 case with a free Cu atom or opposed spins, withheld by a rule made after this check showed that such values can be far off.", "check_of_the_search": "Of 139 random reactions that were searched again, with 2.5 times the effort and other random starts, 0 of 263 species and 2 of 32 saddles came out over 4 kJ/mol lower. The largest fall in a barrier was 41 kJ/mol (13%). The reaction enthalpies moved by a mean of 0.1 kJ/mol (0.04%). That leaves out 1 whose repeat hadn't ended.", "doubts": ["Some of these results are doubtful; see the notes after them."], "products_less_reactants": {"enthalpy_at_298_K_kJ_per_mol": {"ωB97M-V": 273.1, "PBE0-D3(BJ)": 256.2, "r²SCAN-D4": 255.6, "ωB97M(2)": 266.0, "CCSD(T)": 277.9}, "agreement": "The 5 values agree on its sign. They span 22 kJ/mol, or 8% of ωB97M-V's.", "its_parts_kJ_per_mol": {"ωB97M-V electronic energy": 292.2, "spin–orbit shift": -15.4, "PBE0-D3(BJ) zero-point energy": -5.0, "heating to 298 K": 1.4}, "PBE0-D3(BJ)_entropy_at_298_K_J_per_mol_K": 141, "ωB97M-V_Gibbs_energy_at_1_bar_kJ_per_mol": {"298 K": 231, "500 K": 202, "700 K": 173}, "D3(BJ)_dispersion's_part_of_PBE0's_value_kJ_per_mol": 8.4}, "the_broken_bond_in_PBE0-D3(BJ)": {"ligand": "Br", "distances_Å": {"Mn–Br": 2.494}, "bond_order": 0.41, "relaxed_force_constant_N_per_m": 143, "ligand's_intrinsic_charge_e": -0.44, "ligand's_Bader_charge_e": -0.5, "electronic_energy_to_part_the_unrelaxed_fragments_kJ_per_mol": 281, "their_relaxation_afterwards_kJ_per_mol": {"the rest": -6, "the ligand": 0}}, "ceilings_on_the_rate": {"method": "A rough ceiling, as no path was searched: the equilibrium constant, times the rate at which the two products would rejoin if every collision of hard spheres 5 Å across did so, and at most kT/h. A barrier to rejoining, a change of spin or the need to line up makes the real rate lower, perhaps by powers of ten. It's the forward rate alone, in the high-pressure limit, so a small molecule at a reactor's pressure can be far slower, and a surface far faster. The rates aren't checked against measurements, and an error of 10 kJ/mol changes one 8-fold at 300 °C. The methods share their entropies, whose error can be tenfold too, and isn't in the spread.", "200 °C": {"log10_of_the_rate_per_s": {"ωB97M-V": -13.0, "PBE0-D3(BJ)": -11.1, "r²SCAN-D4": -11.1, "ωB97M(2)": -12.2, "CCSD(T)": -13.5}, "spread_across_methods_in_powers_of_ten": 2.5, "in_ωB97M-V": {"set_by": "the products' parting", "ΔH_kJ_per_mol": 273, "log10_of_the_prefactor_of_exp(−ΔH/RT)_per_s": 17.1}}, "300 °C": {"log10_of_the_rate_per_s": {"ωB97M-V": -7.8, "PBE0-D3(BJ)": -6.2, "r²SCAN-D4": -6.2, "ωB97M(2)": -7.1, "CCSD(T)": -8.2}, "spread_across_methods_in_powers_of_ten": 2.0, "in_ωB97M-V": {"set_by": "the products' parting", "ΔH_kJ_per_mol": 273, "log10_of_the_prefactor_of_exp(−ΔH/RT)_per_s": 17.1}}, "400 °C": {"log10_of_the_rate_per_s": {"ωB97M-V": -4.1, "PBE0-D3(BJ)": -2.8, "r²SCAN-D4": -2.7, "ωB97M(2)": -3.5, "CCSD(T)": -4.4}, "spread_across_methods_in_powers_of_ten": 1.7, "in_ωB97M-V": {"set_by": "the products' parting", "ΔH_kJ_per_mol": 272, "log10_of_the_prefactor_of_exp(−ΔH/RT)_per_s": 17.1}}}, "species": [{"species": "MnBr(CO)5", "name": "bromopentacarbonylmanganese", "formula": "C5BrMnO5", "spin": "singlet", "spins_tried": ["singlet", "triplet", "quintet"], "starts_relaxed": {"by the learned potential": 26, "by DFT, until clearly higher": 3}, "in_PBE0-D3(BJ)": {"bonds_to_the_centre": [{"ligand": "Br", "count": 1, "distances_Å": {"Mn–Br": 2.494}, "bond_order": 0.41, "relaxed_force_constant_N_per_m": 143, "ligand's_intrinsic_charge_e": -0.44}, {"ligand": "CO", "count": 4, "distances_Å": {"Mn–C": 1.856}, "bond_order": 0.71, "relaxed_force_constant_N_per_m": 227, "ligand's_intrinsic_charge_e": 0.01}, {"ligand": "CO", "count": 1, "distances_Å": {"Mn–C": 1.797}, "bond_order": 0.92, "relaxed_force_constant_N_per_m": 302, "ligand's_intrinsic_charge_e": -0.06}], "angles_degrees": {"Br–Mn–C": [86, 180], "C–Mn–C": [90, 94, 171]}, "centre's_charge_e": {"intrinsic": 0.46, "Bader": 1.03}, "dipole_moment_D": 3.02, "highest_filled_level_eV": -7.32, "orbital_gap_eV": 5.09, "zero_point_energy_kJ_per_mol": 117.7, "entropy_at_298_K_J_per_mol_K": 471, "strongest_harmonic_infrared_bands_[cm⁻¹,km/mol]": [[457, 57], [690, 455], [2117, 844], [2156, 2588], [2232, 78]], "atoms_Å": "Mn 0.000 0.000 0.000; Br -1.720 -1.754 -0.433; C 1.078 -0.972 -1.156; O 1.717 -1.580 -1.863; C 1.239 1.264 0.312; O 2.024 2.064 0.510; C -1.273 0.774 1.107; O -2.063 1.227 1.775; C 0.547 -1.083 1.404; O 0.862 -1.759 2.253; C -0.741 0.885 -1.453; O -1.208 1.406 -2.341"}}, {"species": "Mn(CO)5", "name": "pentacarbonylmanganese", "formula": "C5MnO5", "spin": "doublet", "⟨S²⟩_in_ωB97M-V": 0.757, "spins_tried": ["doublet", "quartet"], "starts_relaxed": {"by the learned potential": 21, "by DFT, until clearly higher": 2}, "in_PBE0-D3(BJ)": {"bonds_to_the_centre": [{"ligand": "CO", "count": 4, "distances_Å": {"Mn–C": 1.841}, "bond_order": 0.79, "relaxed_force_constant_N_per_m": 255, "ligand's_intrinsic_charge_e": -0.08}, {"ligand": "CO", "count": 1, "distances_Å": {"Mn–C": 1.802}, "bond_order": 0.86, "relaxed_force_constant_N_per_m": 282, "ligand's_intrinsic_charge_e": -0.11}], "angles_degrees": {"C–Mn–C": [89, 96, 167]}, "centre's_charge_e": {"intrinsic": 0.44, "Bader": 0.93}, "centre's_intrinsic_spin_population": 0.58, "dipole_moment_D": 0.68, "highest_filled_level_eV": -6.46, "orbital_gap_eV": 2.96, "zero_point_energy_kJ_per_mol": 112.8, "entropy_at_298_K_J_per_mol_K": 437, "strongest_harmonic_infrared_bands_[cm⁻¹,km/mol]": [[476, 51], [562, 4], [677, 230], [688, 122], [2100, 4648]], "atoms_Å": "Mn 0.000 0.000 0.000; C 1.681 0.532 -0.528; O 2.715 0.863 -0.866; C -0.829 0.385 -1.553; O -1.353 0.628 -2.535; C -1.492 -0.619 0.882; O -2.421 -0.999 1.416; C -0.251 1.648 0.781; O -0.411 2.669 1.254; C 0.440 -1.736 -0.426; O 0.706 -2.806 -0.701"}}, {"species": "Br", "name": "bromine atom", "formula": "Br", "smiles": "[Br]", "spin": "doublet", "⟨S²⟩_in_ωB97M-V": 0.752}], "notes_on_the_results": {"doubts": ["CCSD(T) is unsure for Mn(CO)5, whose T1 diagnostic is 0.041."]}, "run_times": ["search over shapes, conformers and spins, with the learned potential OrbMol-v2, 2 runs (11 to 12 atoms): 71 to 74 s each on 4 vCPUs (AMD EPYC).", "PBE0-D3(BJ) relaxations and vibrations, in the DFT code, 2 runs (11 to 12 atoms): 426 to 1,463 s each on 8 vCPUs (AMD EPYC).", "single points in four functionals, with PBE0's charges and bond orders, in the DFT code, 2 runs (11 to 12 atoms): 73 to 189 s each on 8 vCPUs (AMD EPYC).", "PBE0-D3(BJ) relaxations and vibrations, in the DFT code (1 atoms): 7 s on 4 vCPUs (Intel Xeon).", "single points in four functionals, with PBE0's charges and bond orders, in the DFT code (1 atoms): 12 s on 4 vCPUs (Intel Xeon).", "CCSD(T) in a triple-zeta basis, and MP2 in a quadruple-zeta one, in the DFT code (12 atoms): 1,379 s on 16 vCPUs (AMD EPYC).", "CCSD(T) in a triple-zeta basis, and MP2 in a quadruple-zeta one, in the DFT code, in which at least one calculation stopped for want of memory (11 atoms): 581 s on 16 vCPUs (AMD EPYC).", "CCSD(T) in a triple-zeta basis, and MP2 in a quadruple-zeta one, in the DFT code (11 atoms): 1,425 s on 32 vCPUs (AMD EPYC).", "CCSD(T) in a triple-zeta basis, and MP2 in a quadruple-zeta one, in the DFT code (1 atoms): 4 s on 4 vCPUs (AMD EPYC).", "PBE0-D3(BJ) single points of the two unrelaxed fragments, in the DFT code (11 atoms): 13 s on 4 vCPUs (AMD EPYC)."]}